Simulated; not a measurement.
{"material": "amorphous Co₆₆Hf₁₆Nb₁₁Ta₇", "nominal_atomic_percent": {"Co": 66.0, "Hf": 16.0, "Nb": 11.0, "Ta": 7.0}, "how_its_cells_were_made": "The learned potential PET-OMat-S 1.0 cooled 4 melts of about 100 atoms (starting temperature 1800 to 2200 K) at 14 to 49 K/ps, with its pressure corrected to DFT's, to 45% of their starting temperature, and then to 300 K in a few ps. VASP, in r²SCAN at one k-point, with collinear spin from a ferromagnetic start, then relaxed each glass's atoms and volume at 0 K. So fast a quench leaves more disorder than a real glass has, and the composition may really crystallise or unmix.", "cell": "Number 4 of 4. One cell's values scatter about the glass's.", "atoms_in_the_cell": {"Co": 66, "Hf": 16, "Nb": 11, "Ta": 7}, "structure": {"method": "A learned potential's quench, relaxed in r²SCAN by VASP.", "cubic_cell_side_angstrom": 11.072, "positions_angstrom": {"Co": [[6.19, 9.16, 2.51], [10.5, 9.05, 1.6], [1.12, 3.44, 6.94], [10.62, 6.41, 1.16], [9.5, 2.75, 10.91], [10.0, 5.49, 3.58], [4.35, 8.67, 5.95], [7.08, 2.41, 0.59], [0.66, 3.37, 9.5], [5.27, 10.24, 4.44], [1.11, 5.23, 2.67], [0.56, 1.16, 10.5], [6.13, 1.52, 6.68], [2.96, 3.49, 8.47], [8.06, 6.32, 0.11], [2.24, 7.29, 4.75], [5.49, 1.73, 4.49], [3.99, 8.49, 3.54], [6.14, 5.9, 9.42], [2.24, 0.82, 1.21], [10.5, 6.96, 7.97], [9.23, 1.89, 2.42], [5.76, 6.82, 3.11], [1.42, 1.48, 5.28], [6.28, 3.86, 5.69], [1.07, 7.29, 9.9], [10.3, 5.36, 10.05], [7.99, 3.06, 7.3], [5.14, 10.24, 9.6], [9.11, 7.03, 5.26], [1.97, 9.45, 2.62], [3.13, 8.6, 9.99], [8.18, 9.24, 0.9], [1.23, 5.35, 8.5], [3.31, 6.14, 3.0], [7.89, 10.06, 9.38], [1.34, 5.16, 11.04], [4.36, 7.27, 1.19], [10.06, 4.4, 7.87], [9.16, 4.33, 5.57], [9.58, 9.34, 4.68], [4.83, 8.02, 8.52], [3.26, 4.58, 1.22], [3.42, 10.01, 7.95], [6.79, 3.29, 2.77], [6.6, 10.71, 0.31], [3.93, 0.29, 6.15], [7.26, 7.86, 8.38], [9.96, 0.57, 4.74], [10.3, 2.3, 6.31], [3.01, 5.18, 6.87], [2.27, 2.91, 2.74], [0.15, 8.29, 6.16], [10.78, 10.85, 6.72], [5.2, 3.55, 10.42], [8.62, 10.47, 2.9], [2.28, 4.42, 4.66], [8.42, 0.57, 7.02], [7.48, 10.63, 5.04], [5.65, 6.49, 7.11], [4.61, 2.47, 1.68], [4.89, 1.08, 11.0], [10.13, 10.62, 9.02], [4.36, 1.39, 8.46], [2.9, 11.06, 10.01], [0.73, 9.25, 8.36]], "Hf": [[0.29, 0.27, 2.73], [8.05, 2.18, 4.71], [9.24, 0.34, 0.35], [2.43, 7.54, 7.43], [7.9, 4.21, 9.75], [8.34, 7.44, 2.45], [8.88, 4.38, 1.68], [0.34, 5.67, 5.86], [6.9, 1.36, 9.23], [1.88, 9.9, 5.36], [3.65, 5.85, 9.88], [6.23, 8.11, 10.8], [9.6, 8.12, 10.14], [1.71, 1.02, 7.94], [3.35, 0.77, 3.53], [4.05, 9.92, 1.09]], "Nb": [[5.93, 5.22, 1.12], [0.99, 9.89, 0.0], [0.13, 7.72, 3.55], [5.45, 4.02, 7.94], [6.51, 0.72, 2.46], [4.59, 3.93, 3.58], [1.97, 7.35, 1.2], [2.87, 2.55, 10.62], [0.47, 3.07, 1.13], [4.5, 6.12, 5.19], [9.89, 1.95, 8.68]], "Ta": [[6.8, 8.09, 5.22], [10.98, 3.15, 4.0], [8.08, 5.93, 7.21], [6.08, 10.08, 7.32], [7.33, 5.33, 4.16], [3.58, 2.73, 6.09], [8.94, 9.06, 7.13]]}}, "density": {"method": "The volume that VASP's r²SCAN gave after the learned potential's quench.", "known_error": "Against 31 measured amorphous metals it was 3% high on average, and its root-mean-square error in a change was 9%.", "g_per_cm3": 11.1}}